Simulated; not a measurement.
{"formula": "Na2Zn2(C2O4)3·2H2O", "space_group": "P2_1/c", "property": "band gap", "method": {"name": "HSE06, without phonons or spin–orbit coupling, but for the values that name the coupling", "program": "dft", "known_error": "In our tests on crystals other than halides to which it gave 4 to 6 eV, HSE06 missed 14 measured band gaps by 0.4 eV on average, nearly always too narrow, and 28 edges of absorption by as much, either way."}, "notes": ["HSE06's band edges were sought on its k-mesh, at points where the ground state's bands lie at or near their edges, and where its own levels pointed to a narrower gap. So a place that symmetry doesn't fix is usually taken from those bands, and is only rough.", "Coordinates of k are in the reciprocal axes of the conventional cell."], "values": {"band_gap_eV": 5.29, "gap_type": "direct", "valence_top_at": "near k = (0.06, 0, 0.28)", "conduction_bottom_at": "near k = (0.06, 0, 0.28)", "least_direct_gap_eV": 5.29, "band_gap_with_spin_orbit_eV": 5.29}, "structure": {"cell": {"a": 5.868, "b": 15.463, "c": 6.774, "beta": 99.73}, "sites": [["Na", "4e", 0.0292, 0.1852, 0.1883], ["Zn", "4e", 0.2339, 0.0993, 0.789], ["H", "4e", 0.3295, 0.0257, 0.1425], ["H", "4e", 0.4551, 0.1185, 0.1523], ["C", "4e", 0.0063, 0.5374, 0.0761], ["C", "4e", 0.2953, 0.6506, 0.7121], ["C", "4e", 0.4471, 0.7332, 0.7444], ["O", "4e", 0.0813, 0.6626, 0.6694], ["O", "4e", 0.0982, 0.1057, 0.4837], ["O", "4e", 0.1187, 0.5251, 0.2486], ["O", "4e", 0.3144, 0.0856, 0.0932], ["O", "4e", 0.343, 0.2241, 0.7708], ["O", "4e", 0.3537, 0.698, 0.2831], ["O", "4e", 0.4016, 0.5797, 0.7308]], "relaxed_in": "r²SCAN+rVV10", "starting_structure": "a calculated one from the Materials Project"}, "ground_state": {"method": "r²SCAN+rVV10", "program": "dft", "energy_above_hull_meV_per_atom": 71, "band_gap_eV": 3.8, "magnetic_order": "none"}, "notes_on_the_results": {"notes": ["Spin–orbit coupling doesn't change the gap in r²SCAN on this structure, and so is taken not to change HSE06's."]}, "run_times": {"this_property": ["HSE06 single point with band energies (56 atoms, 10 k-points, bands at 8 k-points): 36 s on 16 vCPUs (AMD EPYC).", "r²SCAN single point, 2 runs (56 atoms): 10 s (16 k-points) and 23 s (72 k-points) on 16 vCPUs (AMD EPYC).", "r²SCAN single point with band energies, 3 runs (56 atoms, 16 k-points): from 15 s (bands at 10 k-points) to 24 s (bands at 58 k-points) on 16 vCPUs, summing to 61 s.", "r²SCAN+SOC single point with band energies (56 atoms, 16 k-points, with a search for the band edges over many further k-points): 40 s on 16 vCPUs (AMD EPYC).", "Together these used 45 vCPU-minutes.", "Of these, the runs added for a study of the band edges with spin–orbit coupling (methods run: r²SCAN, r²SCAN+SOC) used 36 vCPU-minutes.", "A calculation may also rest on runs that weren't added for it."]}}